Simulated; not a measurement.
{"formula": "Sc4ZnGa3", "space_group": "R-3m", "property": "relaxed structure and formation energy", "method": {"name": "r²SCAN", "program": "dft", "known_error": "On alloys and other crystals with few anions or none in our tests, it missed measured formation enthalpies by 0.05 eV per atom and volumes by 1.5% on average. Its competing phases and elements may have used any of our builds. Put on one zero, their energies agreed within 0.13 meV per atom in nine of ten, but about one magnetic run in fifty ended in another state."}, "notes": ["A learned potential took the relaxation's first steps, and DFT finished it. No distortion of lower symmetry was looked for, except any that an order of spins or orbitals brings, so the crystal may be unstable against one.", "The hull is built from a list of measured and predicted phases of these elements, in the same method. Most of those were relaxed by a learned potential and then loosely by DFT, which in a few left the potential's cell as it was.", "In our tests the cohesive energies of 22 transition metals missed by 0.4 eV per atom on average, and a compound carries its elements' errors in proportion.", "The states at the Fermi level are averaged over about 0.1 eV.", "A label such as Sc1 counts that element's sites, in the structure's order.", "The formation energy is relative to hcp Sc (ferromagnetic in r²SCAN, unlike the real metal; the moments lower that metal by about 40 meV per Sc atom), hcp Zn and α-Ga.", "Our list of phases has no other structure of this formula, so none was compared."], "structure": {"cell": {"a": 4.714, "c": 23.124}, "sites": [["Sc", "6c", 0, 0, 0.1253], ["Sc", "6c", 0, 0, 0.3754], ["Zn", "3a", 0, 0, 0], ["Ga", "3b", 0, 0, 0.5], ["Ga", "6c", 0, 0, 0.2529]], "relaxed_in": "r²SCAN", "before_relaxation": {"source": "a calculated one from the Alexandria database", "space_group": "R-3m", "cell": {"a": 4.739, "c": 23.214}, "sites": [["Sc", "6c", 0, 0, 0.1253], ["Sc", "6c", 0, 0, 0.3754], ["Zn", "3a", 0, 0, 0], ["Ga", "3b", 0, 0, 0.5], ["Ga", "6c", 0, 0, 0.2527]]}}, "values": {"formation_energy_eV_per_atom": -0.602, "energy_above_hull_meV_per_atom": 31, "cohesive_energy_eV_per_atom": 3.86, "band_gap_eV": 0.0, "states_at_fermi_level_per_eV_per_atom": 0.45, "unenhanced_sommerfeld_coefficient_mJ_per_K2_per_mol_of_atoms": 1.06, "density_g_per_cm3": 5.09, "volume_Å3_per_atom": 18.55, "magnetic_order": "none", "dimensions_of_bonding": 3, "is_polar": false, "nearest_neighbours_Å": {"Sc–Ga": 2.83, "Sc–Zn": 2.89}, "neighbours": {"Sc1": "7 Ga (3 at 2.89, 3 at 2.91 and 1 at 2.95 Å), 1 Zn at 2.90 Å and 6 Sc at 3.33 Å", "Sc2": "5 Ga (1 at 2.83, 3 at 2.86 and 1 at 2.88 Å), 3 Zn at 2.89 Å and 6 Sc (3 at 3.33 and 3 at 3.35 Å)", "Zn": "8 Sc (6 at 2.89 and 2 at 2.90 Å) and 6 Ga at 3.30 Å", "Ga1": "8 Sc (2 at 2.88 and 6 at 2.89 Å) [cube]", "Ga2": "8 Sc at 2.83 to 2.95 Å and 3 Zn at 3.30 Å"}, "shortest_distances_of_other_pairs_Å": {"Ga–Ga": 3.37}, "lowest_mixture_of_other_formulas": [{"formula": "Sc3Ga2", "space_group": "I4/mcm", "share_of_atoms": 0.625, "formation_energy_eV_per_atom": -0.643, "structure_is_from": "the Materials Project"}, {"formula": "ScZnGa", "space_group": "P6_3mc", "share_of_atoms": 0.375, "formation_energy_eV_per_atom": -0.617, "structure_is_from": "our own calculations"}], "energy_above_that_mixture_meV_per_atom": 31}, "notes_on_the_results": {"notes": ["The relaxed crystal is itself among the listed phases, one from Alexandria.", "No lower state came from starting with parallel or opposed spins."]}, "run_times": {"relaxation_and_ground_state": ["The learned potential PET-MAD, first guess at the structure, which DFT may not use (8 atoms): 14 s on 4 vCPUs (AMD EPYC).", "r²SCAN single point, 11 runs: from 6 s (8 atoms, 64 k-points, spin-polarised) to 25 s (8 atoms, 256 k-points, spin-polarised, light settings) on 4 vCPUs, summing to 2.1 min.", "r²SCAN relaxation (8 atoms, 256 k-points, 5 steps): 23 s on 4 vCPUs (Intel Xeon Platinum 8488C).", "r²SCAN single point with band energies (8 atoms, 338 k-points, bands at 154 k-points): 16 s on 4 vCPUs (Intel Xeon 6975P-C).", "Together these used 12 vCPU-minutes."]}}